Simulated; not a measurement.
{"formula": "UB4", "space_group": "P4/mbm", "property": "relaxed structure and ground state", "method": {"name": "rVV10", "program": "VASP 6.6.1", "in_general": "The crystal is relaxed with density functional theory in VASP, a plane-wave PAW code, using rVV10, a nonlocal van der Waals functional, with spin. DFT starts from a learned potential's guess (PET-MAD or PET-OMat) where that lies near the starting structure, and from the starting structure too where the guess goes far. A few collinear magnetic orders are tried wherever a moment survives, and the relaxation keeps the starting symmetry unless such an order lowers it. All this is at 0 K, for perfectly ordered crystals, without zero-point energy, spin–orbit coupling or a Hubbard U. VASP gives the energies, forces and stresses, and our own optimiser moves the atoms and the cell, with the stress corrected for the finite cutoff.", "caveats": ["The moments on uranium are the spins alone, without the orbital moment, which opposes the spin and is usually as large or larger. The real moments on uranium, and their order, may be quite different, and in many such metals they vanish.", "Spin–orbit coupling, which is left out, splits the 5f bands of uranium, and DFT can miss strong correlation in them, so the real states at the Fermi level may be quite different.", "A partly filled f shell can have several states, which VASP didn't search, so this one may not be the lowest. We haven't tested this functional against measurements on such crystals."]}, "notes": ["The moments on uranium are the spins alone, without the orbital moment, which opposes the spin and is usually as large or larger. The real moments on uranium, and their order, may be quite different, and in many such metals they vanish.", "Uranium has no stable isotope, so this crystal is radioactive.", "A partly filled f shell can have several states, which VASP didn't search, so this one may not be the lowest. We haven't tested this functional against measurements on such crystals."], "caution": "Some of these results are doubtful; see the notes after them.", "values": {"volume_Å3_per_atom": 9.94, "density_g_per_cm3": 9.4, "formation_energy_eV_per_atom": -0.521, "band_gap_eV": 0.0, "magnetic_order": "antiferromagnetic", "net_spin_moment_μB_per_formula_unit": 0.0, "largest_atomic_spin_moment_μB": 1.12}, "structure": {"cell": {"a": 7.061, "c": 3.986}, "sites": [["U", "4g", 0.1888, 0.6888, 0], ["B", "4e", 0, 0, 0.1998], ["B", "4h", 0.4126, 0.9126, 0.5], ["B", "8j", 0.0386, 0.1784, 0.5]], "relaxed_in": "rVV10", "starting_structure": "a measured one from the Crystallography Open Database", "before_relaxation": {"space_group": "P4/mbm", "cell": {"a": 7.08, "c": 3.978}, "sites": [["U", "4g", 0.19, 0.69, 0], ["B", "4e", 0, 0, 0.213], ["B", "4h", 0.414, 0.914, 0.5], ["B", "8j", 0.042, 0.174, 0.5]]}}, "measured": ["Measured at an unlisted temperature: a = 7.080 Å and c = 3.978 Å (Blum and Bertaut, Acta Crystallographica, 1954; COD 1008113). The relaxed volume is 0.3% smaller. In the measured cell, the relaxed fractional coordinates put every atom within 0.06 Å of its measured place."], "notes_on_the_results": {"notes": ["Relaxed UB₄: space group P4/mbm, 20 atoms in the primitive cell, 9.94 Å³ per atom, 9.40 g/cm³", "Neighbours: U has 18 B at 2.69 to 2.99 Å and 5 U (4 at 3.63 and 1 at 3.77 Å). B1 has 5 B (1 at 1.59 and 4 at 1.76 Å) and 4 U at 2.69 Å. B2 has 3 B (2 at 1.69 and 1 at 1.74 Å) and 6 U (4 at 2.88 and 2 at 2.99 Å). B3 has 5 B (1 at 1.69, 2 at 1.76 and 2 at 1.82 Å) and 4 U (2 at 2.73 and 2 at 2.77 Å).", "Formation energy: −0.521 eV per atom, from α-U (space group Cmcm) and α-rhombohedral B (space group R-3m).", "Magnetism: antiferromagnetic, with no net moment. Spins are opposed in half of the U–U pairs at 3.63 Å and in none at 3.77 Å. The spins form alternating (110) layers, 1.2 to 1.9 Å apart. The moments within atomic spheres, whose radii are about 0.4 of each atom's shortest bond and so grow with it, are U ±1.12 and ±1.03 μB.", "This is the lowest state found from 12 collinear starts. On the structure relaxed from parallel spins, rougher runs with fewer k-points give the states these energies in meV per U, by the share of U–U pairs that are opposed: this order (half at 3.63 Å, none at 3.78 Å and none at 3.99 Å), −18.6; none at 3.63 Å, none at 3.78 Å and all at 3.99 Å, −12.4; half at 3.63 Å, all at 3.78 Å and none at 3.99 Å, −10.4; half at 3.63 Å, all at 3.78 Å and all at 3.99 Å, −6.7; parallel, 0; all at 3.63 Å, none at 3.78 Å and all at 3.99 Å (0.8 μB on U), +0.7. With each relaxed and with the full k-points, this state lies 18.7 meV per U below parallel spins. The list leaves out further states, from −6.3 up.", "This order shifts atoms by up to 0.01 Å, which is averaged out in the structure above.", "Band gap (rVV10): none, so it is a metal. The density of states at the Fermi level, averaged over about 0.1 eV, is 0.66 per eV per atom. Spin–orbit coupling, which is left out, splits the 5f bands of uranium, and DFT can miss strong correlation in them, so the real states at the Fermi level may be quite different."]}, "run_times": {"this_calculation": ["VASP, rVV10 single point, 19 runs: from 39 s (20 atoms, 128 k-points, light settings) to 11 min (40 atoms, 64 k-points, spin-polarised, light settings) on 32 vCPUs, summing to 85 min.", "The learned potential PET-OMat, finite-difference Hessian to precondition DFT's relaxation, 2 runs: 12 s (20 atoms) and 12 s (40 atoms) on 4 vCPUs (Intel Xeon).", "VASP, rVV10 relaxation, 2 runs (spin-polarised): 3.6 min (20 atoms, 90 k-points, 3 steps) and 23 min (40 atoms, 72 k-points, 4 steps) on 32 vCPUs.", "VASP, rVV10 single point with band energies (40 atoms, 112 k-points, bands at 81 k-points, spin-polarised): 19 min on 32 vCPUs (AMD EPYC).", "Together these used 70 vCPU-hours."]}}